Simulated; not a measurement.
{"material": "amorphous La₀.₅Sm₀.₅O₁.₀₉N₀.₂₇ on Si", "family": "amorphous insulators on silicon, germanium and other cubic channels", "design": {"channel": "Si", "host": "La", "guest": "Sm", "share": 0.5, "nitrogen": 0.2}, "what": "band alignment of amorphous La₀.₅Sm₀.₅O₁.₀₉N₀.₂₇ and Si(001), as the mean of 10 stacks", "method": "A stack is periodic, with two abrupt interfaces on Si(001), and has no native oxide, interlayer, hydrogen or fixed charge. The insulator has just enough extra anions to take the electrons of the faces' cut bonds. The insulator was melted and quenched between the faces by the learned potential PET-MAD, with every mass set to 25 u, under restraints that keep the channel whole, its back bonds free of anions, the anions apart and the film unpolarised. Then r²SCAN relaxed it for up to about eight steps at one k-point, with the channel's inner planes held, and lined up the two sides by the potentials at their atoms. The insulator's edges are medians over 6 cells of the glass alone, which PET-MAD quenched and r²SCAN relaxed. They are from PBE0 with 1/ε∞ of exact exchange, in one snapshot of PET-MAD's zero-point and 300 K vibrations. The channel's edges are HSE06's at r²SCAN's lattice, with the valence edge raised as spin–orbit coupling raises r²SCAN's. The code is our DFT code, but for the channel's lattice and spin–orbit shift and the glass's ε∞, which are VASP's. The optical permittivity is from r²SCAN in VASP.", "check_against_measurements": {"summary": "This method failed its check, against internal photoemission from one group on 12 channels and photoemission from seven groups on silicon. Between channels, a change in the insulator's conduction edge over the channel's valence edge was 0.68 eV off (root mean square), where 0.5 was allowed and predicting no change gives 0.70. A change of insulator was 0.69 eV off for electrons, against 0.64, and 0.87 for holes, against 0.92. Without silica, both were about twice as far off as predicting no change. Against internal photoemission, the conduction edges of insulators other than silica lay 0.5 eV too low on silicon, on average, and 0.5 eV too high on germanium. Barriers for holes were 0.7 eV too high on average, and Al₂O₃'s and HfO₂'s on silicon 0.9 to 2.3 eV too high. Nine of the alloy channels weren't compared, SiGe among them. The channel's gap, which the barrier for electrons subtracts, is unchecked, as are the density, the permittivity and the bonds.", "properties": {}}, "known_limit": "Where our DFT code holds a lanthanide's 4f shell in the core, it uses pslibrary's PAW files with an added f projector. That projector was set by agreement with VASP, so a repeat in VASP isn't wholly independent.", "caveats": ["The potential feels no long-range field, and it sets where the ions near the interface end up, and so the interface's dipole. Melting eight pairs again in r²SCAN moved their mean barriers by up to 0.7 eV, and the standard errors leave that out.", "A stack has a gap if r²SCAN gives it over 0.3 eV at its one k-point. The others are averaged in, and the mean is unsound if they are the majority.", "The learned potential treated Sm as Y. DFT has Sm with its 4f shell in the core, so the edges leave out any 4f levels.", "By our own rule, a cell is partly crystallised if its cations' strongest Bragg peak is over half a perfect crystal's. Glassy ones have 0.15 to 0.4 of it, and some lie between.", "The hybrid's gaps of these glasses can miss those of real films by about 2 eV either way. Silica's is 9.9 eV against a measured 8.9 (Afanas'ev and Stesmans, 2000)."], "against_photoemission": "This very pair wasn't compared. In the check's AlLaO₃ on Si, the insulator's conduction edge over the channel's valence edge is within 0.1 eV of one group's measured value, and the barrier for holes is 0.36 eV above what follows from that group's gap of the insulator. In the check's LaLuO₃ on Si, the insulator's conduction edge over the channel's valence edge is 0.12 eV below one group's measured value, and the barrier for holes is 0.21 eV above what follows from that group's gap of the insulator. In the check's LaScO₃ on Si, the insulator's conduction edge over the channel's valence edge is 0.18 eV below one group's measured value, and the barrier for holes is within 0.1 eV of what follows from that group's gap of the insulator. Nitrogen moves the valence edge, and this design may miss by another amount.", "percent_of_stacks_with_a_gap": 90.0, "channel_gap_ev": 1.117, "values": {"electron_barrier_ev": 1.211, "hole_barrier_ev": 1.074, "insulator_gap_ev": 3.402, "density_g_cm3": 6.502, "optical_permittivity": 4.717}, "standard_errors_of_sampling": {"electron_barrier_ev": 0.106, "hole_barrier_ev": 0.107, "insulator_gap_ev": 0.064, "density_g_cm3": 0.06, "optical_permittivity": 0.043}, "standard_deviation_between_stacks_ev": 0.289, "with_the_glass_edges_from": {"r2scan": {"electron_barrier_ev": 0.812, "hole_barrier_ev": 0.562}, "hse06": {"electron_barrier_ev": 1.064, "hole_barrier_ev": 1.018}, "dielectric_dependent_pbe0_at_rest": {"electron_barrier_ev": 1.311, "hole_barrier_ev": 1.229}}, "partly_crystallised_but_counted_with_the_rest": {"stacks": "0 of 10", "cells_of_the_glass": "1 of 6"}, "definitions": "The barrier for holes is the channel's valence edge less the insulator's, and that for electrons is the insulator's conduction edge less the channel's. By our own rule, the glass's valence edge passes over one filled level for every 20 anions, which in oxides usually puts it 0.2 to 0.7 eV under the highest, and with nitrogen can put it further. Its conduction edge passes over up to as many empty levels that are spread over fewer than ten atoms.", "run_times": ["r²SCAN and HSE06 on the channel's crystal in our DFT code (8 atoms): 26 s on 16 vCPUs (Intel Xeon).", "melt, quench and vibrations of the glass with PET-MAD, 6 runs (90 atoms): 851 to 1,238 s each on 4 vCPUs (AMD EPYC, Intel Xeon).", "r²SCAN relaxation of the glass in our DFT code, 6 runs (90 atoms): 146 to 1,116 s each on 16 vCPUs (AMD EPYC, Intel Xeon).", "levels of the glass in our DFT code, once with HSE06 and twice with dielectric-dependent PBE0, 6 runs (90 atoms): 323 to 559 s each on 16 vCPUs (AMD EPYC).", "melt and quench of the insulator on the channel with PET-MAD, 10 runs (207 atoms): 811 to 1,069 s each on 16 vCPUs (AMD EPYC, Intel Xeon).", "r²SCAN relaxation of the stack in our DFT code, 10 runs (207 atoms): 183 to 457 s each on 16 vCPUs (AMD EPYC, Intel Xeon)."]}